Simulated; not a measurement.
{"formula": "LaAc2NpO8", "space_group": "P2/m", "property": "effective masses", "method": {"name": "r²SCAN without spin–orbit coupling or phonons, as the bare bands' conductivity masses, averaged over each edge's carriers at 300 K", "program": "The DFT code and BoltzTraP2 26.3.1"}, "notes": ["A carrier's mass is the harmonic mean over directions.", "The distance to the next band is the least at one k-point, among the states within 0.1 eV of the edge.", "Values are capped at 50 mₑ. A heavier mass is only rough, and the interpolation's noise can make it far too light.", "In reality an actinide's 5f bands are much changed by spin–orbit coupling and by correlation, which are left out, so the figures for any edge that is made of them are only a rough guide.", "Coordinates of k are in the reciprocal axes of the conventional cell.", "The remaining notes are on the crystal's structure and ground state.", "Where empty 5f levels set the gap, that in r²SCAN can be far narrower than a hybrid functional's, and we haven't tested it against measurement.", "With spin–orbit coupling a gap in r²SCAN is usually too narrow, so it needn't be nearer the real one than the gap without."], "caution": "Some of these results are doubtful; see the notes after them.", "values": {"electron_mass_mₑ": 4.8, "electron_masses_by_direction_mₑ": {"along a": 1.6, "normal to the ab plane": "over 50", "along b": "over 50"}, "electron_density_of_states_mass_mₑ": 11, "effective_density_of_conduction_states_at_300_K_per_cm3": 9.2e+20, "conduction_bottom_at": "zone-boundary point k = (0.5, 0.5, 0)", "distance_to_the_next_conduction_band_eV": 0.51, "hole_mass_mₑ": 2.0, "hole_masses_by_direction_mₑ": {"normal to the ab plane": 0.77, "along b": 8.5, "along a": 13}, "hole_density_of_states_mass_mₑ": 4.8, "effective_density_of_valence_states_at_300_K_per_cm3": 2.6e+20, "valence_top_at": "zone-boundary point k = (0, 0.5, 0)", "distance_to_the_next_valence_band_eV": 0.13}, "structure": {"cell": {"a": 4.125, "b": 7.855, "c": 5.775, "beta": 95.41}, "sites": [["La", "1a", 0, 0, 0], ["Ac", "2l", 0.5, 0.2498, 0.5], ["Np", "1b", 0, 0.5, 0], ["O", "2m", 0.4948, 0, 0.2499], ["O", "2n", 0.4179, 0.5, 0.2013], ["O", "4o", 0.0451, 0.2919, 0.7785]], "relaxed_in": "r²SCAN", "starting_structure": "a calculated one from the Alexandria database"}, "ground_state": {"method": "r²SCAN", "program": "dft", "energy_above_hull_meV_per_atom": 27, "magnetic_order": "none"}, "notes_on_the_results": {"notes": ["Electrons, whose edge lies at the zone-boundary point k = (0.5, 0.5, 0): 1.62 mₑ along a, 280 normal to the ab plane and 1900 along b, with a harmonic mean of 4.83. Their density-of-states mass, with all bands and valleys, is 11.0 mₑ. At the edge's own wavevector, the next band lies 0.69 eV higher. Among the states within 0.1 eV of the edge, that vertical distance falls to about 0.51 eV.", "The gap of these bands, 0.89 eV, is well under HSE06's with spin–orbit coupling, 1.91, so their edges may be other states than the real ones, or have other shapes."], "on_the_method": {"known_error": "We have no test on bands as narrow as its electrons', whose masses depend strongly on the functional, and whose real carriers often hop as small polarons."}}, "run_times": {"this_property": ["r²SCAN single point with band energies, 5 runs (12 atoms, 120 k-points): from 7 s (bands at 92 k-points) to 23 s (bands at 296 k-points) on 16 vCPUs, summing to 61 s.", "BoltzTraP2, band interpolation and Boltzmann transport (12 atoms, 4 bands, 606 irreducible k-points): 6 s on 4 vCPUs (AMD EPYC).", "Together these used 17 vCPU-minutes."]}}